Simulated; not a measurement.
{"material": "amorphous Si₀.₈Ti₀.₂O₂ on GaN", "family": "amorphous insulators on GaN and silicon carbide", "design": {"channel": "GaN", "host": "Si", "guest": "Ti", "share": 0.2, "nitrogen": 0}, "what": "band alignment of amorphous Si₀.₈Ti₀.₂O₂ on GaN(0001)", "method": "The line-up is the mean of 10 stacks in r²SCAN, and the insulator's edges are the median of 6 vibrating cells in dielectric-dependent PBE0. All were quenched with the learned potential PET-MAD. The channel's edges are HSE06's, with spin–orbit coupling. The code is our DFT code, but for the channel's lattice and spin–orbit shift and the permittivity, which are VASP's. The interfaces are abrupt, with no interlayer. A stack has a gap if r²SCAN gives it over 0.3 eV at its one k-point. The others are averaged in, and the barriers are unsound if they are the majority. The optical permittivity is from r²SCAN in VASP.", "check_against_measurements": {"summary": "Barriers for holes were compared with 18 photoemission values from three groups, mostly of simple oxides on GaN. A change of insulator within one group's values was 0.63 eV off, against 1.03 eV for predicting no change, but among the metal oxides alone it was hardly better than predicting no change. Barriers for electrons failed the same check (1.6 eV off, no better than no change), and oxynitrides, the interface's own dipole and the other properties are unchecked.", "properties": {"barrier for holes": {"bar": "missed, with an error in a change of 0.63 eV, where 0.5 was allowed and predicting no change gives 1.03", "least_change_taken_as_resolved": "0.65 eV"}}, "failed": {"barrier for electrons": "an error in a change of 1.63 eV, against a bar of 0.50 and 1.60 for predicting no change"}}, "known_limit": "Against 12 measured cases on GaN and SiC, ten of this method's conduction edges were within about 0.8 eV, as often high as low. MgO's was about 3 eV too low, and that of an oxide of Al and Ti 1.5 eV too high. So a change in the barrier for electrons between insulators was no better than predicting none.", "caveats": ["By our own rule, a cell is partly crystallised if its cations' strongest Bragg peak is over half a perfect crystal's. Glassy ones have 0.15 to 0.4 of it, and some lie between.", "The hybrid's gaps of these glasses can miss those of real films by about 2 eV either way. Silica's is 9.9 eV against a measured 8.9 (Afanas'ev and Stesmans, 2000), and MgO's barriers on GaN are 2.3 eV for holes and 0.1 for electrons, against a measured 1.2 and 2.8 (Supardan and colleagues, 2019)."], "against_photoemission": "This very pair wasn't compared. In the check's SiO₂ on GaN, the barrier for holes is within 0.1 eV of the median of 2 series of measurements (whose values span 1.2 eV). This design may miss by another amount.", "percent_of_stacks_with_a_gap": 90.0, "channel_gap_ev": 3.154, "values": {"electron_barrier_ev": 2.216, "hole_barrier_ev": 2.388, "insulator_gap_ev": 7.757, "density_g_cm3": 2.36, "optical_permittivity": 2.444}, "standard_errors_of_sampling": {"electron_barrier_ev": 0.186, "hole_barrier_ev": 0.16, "insulator_gap_ev": 0.113, "density_g_cm3": 0.018, "optical_permittivity": 0.018}, "partly_crystallised_but_counted_with_the_rest": {"stacks": "0 of 10", "cells_of_the_glass": "0 of 6"}, "definitions": "The barrier for holes is the channel's valence edge less the insulator's, and that for electrons is the insulator's conduction edge less the channel's. By our own rule, the glass's valence edge passes over one filled level for every 20 anions, which in oxides usually puts it 0.2 to 0.7 eV under the highest, and with nitrogen can put it further. Its conduction edge passes over up to as many empty levels that are spread over fewer than ten atoms.", "run_times": ["r²SCAN and HSE06 on the channel's crystal in our DFT code (4 atoms): 11 s on 16 vCPUs (Intel Xeon).", "melt, quench and vibrations of the glass with PET-MAD, 6 runs (120 atoms): 1,881 to 2,859 s each on 4 vCPUs (AMD EPYC).", "r²SCAN relaxation of the glass in our DFT code, 6 runs (120 atoms): 203 to 392 s each on 16 vCPUs (AMD EPYC).", "levels of the glass in our DFT code, once with HSE06 and twice with dielectric-dependent PBE0, 6 runs (120 atoms): 291 to 526 s each on 16 vCPUs (AMD EPYC, Intel Xeon).", "melt and quench of the insulator on the channel with PET-MAD, 10 runs (297 atoms): 1,023 to 2,937 s each on 16 vCPUs (AMD EPYC, Intel Xeon).", "r²SCAN relaxation of the stack in our DFT code, 10 runs (387 atoms): 346 to 816 s each on 16 vCPUs (AMD EPYC, Intel Xeon)."]}